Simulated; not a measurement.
{"formula": "YB2", "space_group": "P6/mmm", "property": "relaxed structure and ground state", "method": {"name": "r²SCAN+D3", "program": "dft", "in_general": "The crystal is relaxed with density functional theory in a plane-wave PAW code, using r²SCAN+D3, with spin. That is r²SCAN, a meta-GGA functional, with the D3(BJ) correction for dispersion forces. DFT starts from a learned potential's guess (PET-MAD or PET-OMat) where that lies near the starting structure, and from the starting structure too where the guess goes far. A few collinear magnetic orders are tried wherever a moment survives, and the relaxation keeps the starting symmetry unless such an order lowers it. All this is at 0 K, for perfectly ordered crystals, without zero-point energy, spin–orbit coupling or a Hubbard U. D3 adds an attraction between pairs of atoms, whose strength goes by their elements and their numbers of neighbours. It is used with Becke–Johnson damping and without its three-body term. D4 has one, but its pair terms differ too, since they depend on charges and have other fitted numbers. In the binding between layers, chains or molecules, that difference outweighed the triples in about half of 38 crystals that we compared. For some elements the pairs' strength can change abruptly with the number of neighbours, which put steps of up to 75 meV per atom in the energies of their measured crystals as we scaled the cells. Such steps turned up with Cr, Mn, Fe, Co, Ni, Ge, Mo, Tc, Ru, Pd, In, Sn, W, Re, Tl and Pb, though seldom with some of them."}, "values": {"volume_Å3_per_atom": 12.0, "density_g_per_cm3": 5.1, "formation_energy_eV_per_atom": -0.659, "band_gap_eV": 0.0, "magnetic_order": "none"}, "structure": {"cell": {"a": 3.286, "c": 3.851}, "sites": [["Y", "1a", 0, 0, 0], ["B", "2d", "1/3", "2/3", 0.5]], "relaxed_in": "r²SCAN+D3", "starting_structure": "a measured one from the Crystallography Open Database", "before_relaxation": {"space_group": "P6/mmm", "cell": {"a": 3.304, "c": 3.846}, "sites": [["Y", "1a", 0, 0, 0], ["B", "2d", "1/3", "2/3", 0.5]]}}, "measured": ["Measured at an unlisted temperature: a = 3.304 Å and c = 3.846 Å (High Temperatures-High Pressures 22, 453, 1990; COD 1510853). The relaxed volume is 1.0% smaller."], "notes_on_the_results": {"notes": ["Relaxed YB₂: space group P6/mmm, 3 atoms in the primitive cell, 12.00 Å³ per atom, 5.10 g/cm³", "Neighbours: Y has 12 B at 2.70 Å and 6 Y at 3.29 Å. B has 3 B at 1.90 Å and 6 Y at 2.70 Å.", "Formation energy: −0.659 eV per atom, from hcp Y (space group P6_3/mmc, ferromagnetic in r²SCAN+D3, unlike the real metal; the moments lower it by about 40 meV per atom) and α-rhombohedral B (space group R-3m).", "Magnetism: no moments. No lower state came from starting with parallel spins.", "Band gap (r²SCAN+D3): none, so it is a metal. The density of states at the Fermi level, averaged over about 0.1 eV, is 0.28 per eV per atom."]}, "run_times": {"this_calculation": ["r²SCAN+D3 single point, 4 runs (3 atoms): from 3 s (294 k-points, spin-polarised) to 6 s (1,089 k-points, spin-polarised, light settings) on 4 vCPUs, summing to 17 s.", "r²SCAN+D3 relaxation, 2 runs (3 atoms): 4 s (1,210 k-points, 5 steps) and 11 s (6,800 k-points, 4 steps) on 4 vCPUs.", "r²SCAN+D3 single point with band energies (3 atoms, 1,440 k-points, bands at 414 k-points): 4 s on 4 vCPUs (AMD EPYC).", "s-dftd3, D3 dispersion energies at several volumes (3 atoms): 1 s on 4 vCPUs (Intel Xeon).", "Together these used 2.5 vCPU-minutes."]}}